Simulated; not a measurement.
{"formula": "BaMnIrO6", "space_group": "P312", "property": "band gap", "method": {"name": "HSE06, without phonons or spin–orbit coupling", "program": "dft", "known_error": "In our tests on 44 magnetic insulators of 3d metals, HSE06 missed the measured gap, mostly an edge of absorption, by 0.7 eV on average, and was usually too wide."}, "notes": ["Whether the gap is direct is judged in the zone of the magnetic cell, which is twice as large as the crystal's primitive cell and folds its bands.", "Spin–orbit coupling, which is left out, may change this gap.", "An atomic sphere holds only a third to three quarters of a 4d or 5d ion's spin.", "The remaining notes are on the crystal's structure and ground state.", "The magnetic orders were compared without spin–orbit coupling, which is strong on Ir, and can change which is lowest.", "r²SCAN+U can choose the wrong magnetic order, or give one to a crystal that really has none."], "caution": "Some of these results are doubtful; see the notes after them.", "structure": {"cell": {"a": 5.111, "c": 5.752}, "sites": [["Ba", "1a", 0, 0, 0], ["Mn", "1d", "1/3", "2/3", 0.5], ["Ir", "1f", "2/3", "1/3", 0.5], ["O", "6l", 0.0043, 0.384, 0.6838]], "relaxed_in": "r²SCAN+U (U = 1.7 eV on Mn)", "starting_structure": "a calculated one from the Alexandria database"}, "values": {"band_gap_eV": 1.71, "gap_type": "indirect", "least_direct_gap_eV": 1.92, "band_gap_with_spin_orbit_eV": null, "sizes_of_the_largest_moments_within_atomic_spheres_μB": {"Mn": 2.63, "Ir": 1.18, "O": 0.2}}, "ground_state": {"method": "r²SCAN+U", "program": "dft", "energy_above_hull_meV_per_atom": 0, "band_gap_eV": 0.55, "band_gap_with_spin_orbit_eV": 0.47, "magnetic_order": "antiferromagnetic"}, "notes_on_the_results": {"notes": ["HSE06 can hold up moments and open a false gap in a compound of a 4d or 5d metal that is really a metal, as many ruthenates and molybdates are.", "HSE06 with spin–orbit coupling isn't set up here for magnets. The change that the coupling makes in r²SCAN+U would leave a gap of 1.64 eV, but what it does to this partly filled shell there needn't hold in HSE06."]}, "run_times": {"this_property": ["HSE06 single point with band energies (18 atoms, 32 k-points, bands at 2 k-points, spin-polarised): 52 s on 16 vCPUs (AMD EPYC)."]}}